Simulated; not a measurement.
{"formula": "Sc2FeRu4RhB2", "space_group": "P4/mbm", "property": "electric field gradients and quadrupole couplings", "method": {"name": "r²SCAN", "program": "dft", "known_error": "In our tests on 74 crystals, none a known magnet or with a U, 83 quadrupole couplings lay typically 10% from the measured ones, but small ones can be far off, and in four salts with nearly degenerate d orbitals Fe's Mössbauer splittings were mostly 1.6 to 3 times too large."}, "notes": ["The gradients are for atoms at rest. Vzz is the tensor's principal value of largest size. A coupling is the size of eQVzz/h, for the isotope's tabulated quadrupole moment Q (Stone, IAEA, INDC(NDS)-0833, 2021).", "The gradients are those of the magnetic state, whose order, uneven filling of the orbitals or slight distortion can give a site a gradient or an asymmetry that the structure's symmetry forbids. Where it makes a site's atoms differ, the largest is given. An NQR line leaves out the hyperfine field of that order, which would split it.", "The remaining notes are on the crystal's structure and ground state.", "r²SCAN puts the magnetic metals Cr, Fe and Co too low in energy beside many of their compounds, so one that has been made can seem unstable, most of all where that element is among its competing phases.", "r²SCAN can give a metal moments that are too large, or that the real one lacks, and can choose the wrong order."], "caution": "Some of these results are doubtful; see the notes after them.", "structure": {"cell": {"a": 9.27, "c": 3.012}, "sites": [["Sc", "4g", 0.1762, 0.6762, 0], ["Fe", "2a", 0, 0, 0], ["Ru", "8j", 0.0702, 0.2142, 0.5], ["Rh", "2c", 0, 0.5, 0.5], ["B", "4g", 0.3724, 0.8724, 0]], "relaxed_in": "r²SCAN", "starting_structure": "a calculated one from the Materials Project"}, "values": {"sites": {"Sc": {"Vzz_1e21_V_per_m2": 2.59, "asymmetry": 0.49, "isotope": "45Sc", "quadrupole_coupling_size_MHz": 13.8, "highest_NQR_line_MHz": 2.89}, "Fe": {"Vzz_1e21_V_per_m2": -0.87, "asymmetry": 0.0}, "Ru": {"Vzz_1e21_V_per_m2": 3.7, "asymmetry": 0.14, "isotope": "101Ru", "quadrupole_coupling_size_MHz": 41.1, "highest_NQR_line_MHz": 12.3}, "Rh": {"Vzz_1e21_V_per_m2": -10.5, "asymmetry": 0.31}, "B": {"Vzz_1e21_V_per_m2": 0.46, "asymmetry": 0.27, "Vzz_axis": "at right angles to c", "isotope": "11B", "quadrupole_coupling_size_MHz": 0.45, "highest_NQR_line_MHz": 0.227}}}, "ground_state": {"method": "r²SCAN", "program": "dft", "energy_above_hull_meV_per_atom": 23, "magnetic_order": "antiferromagnetic"}, "notes_on_the_results": {"notes": ["By Löwdin's projections, B's p orbital along the axis of Vzz holds 0.86 electrons, and the two across it 0.88 each on average. These counts move charge from anions to cations, so they compare only between sites with like neighbours, and to about 0.03 electron. In our tests an imbalance of under 0.2 electron followed the gradient poorly.", "At Sc, Fe, Ru and Rh, a coarser mesh of k-points may change the gradient by up to a quarter, or by 0.04 × 10²¹ V/m² where it is small."]}, "run_times": {"this_property": ["r²SCAN single point with electric field gradients, 2 runs (20 atoms, spin-polarised): 56 s (352 k-points) and 1.8 min (700 k-points) on 16 vCPUs (Intel Xeon).", "r²SCAN single point (20 atoms, 352 k-points, spin-polarised): 85 s on 16 vCPUs (Intel Xeon).", "Together these used 66 vCPU-minutes."]}}